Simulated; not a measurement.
{"formula": "TiCoGe", "space_group": "P-62m", "property": "magnetic moments under pressure", "method": {"name": "r²SCAN, from cells of slightly less and more volume with the shape and atoms relaxed, at 0 K", "program": "dft", "known_error": "In our tests of r²SCAN on three strongly magnetic metals, the net moment's fall with pressure was within 12% of the measured one in two of them, but three times too small in YFe₂, and in 29 crystals whose d ln m/d ln V was 1 or more, another meta-GGA found no magnetic order in half, and typically differed by a factor of two in the rest."}, "notes": ["The remaining notes are on the crystal's structure and ground state.", "r²SCAN can give a metal moments that are too large, or that the real one lacks, and can choose the wrong order."], "values": {"log_moment_slope_with_log_volume": 2.13, "hydrostatic_bulk_modulus_GPa": 166}, "structure": {"cell": {"a": 6.263, "c": 3.618}, "sites": [["Ti", "3f", 0.4211, 0, 0], ["Co", "3g", 0.7521, 0, 0.5], ["Ge", "1a", 0, 0, 0], ["Ge", "2d", "1/3", "2/3", 0.5]], "relaxed_in": "r²SCAN", "starting_structure": "a calculated one from the Materials Project"}, "ground_state": {"method": "r²SCAN", "program": "dft", "energy_above_hull_meV_per_atom": 0, "magnetic_order": "antiferromagnetic"}, "notes_on_the_results": {"notes": ["With 2% less and more volume (steps of 0.02 in ln V), and the shape and atoms relaxed, in the same magnetic order, the pressure changes by +3.48 and −3.15 GPa, which is a bulk modulus of 166 GPa. Each 1% of volume changes a by 0.39% and c by 0.22%.", "The integral of the spin density's size, which is 0.49 μB per atom, changes by −4.21% when squeezed and by +4.31% when stretched, so d ln m/d ln V is 2.13."]}, "run_times": {"this_property": ["r²SCAN relaxation in a fixed cell, 7 runs (18 atoms, 448 k-points, spin-polarised): from 49 s (2 steps) to 89 s (4 steps) on 16 vCPUs (AMD EPYC), summing to 7.7 min."]}}